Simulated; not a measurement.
{"formula": "Nb4FeC2", "space_group": "Cmcm", "property": "magnetic ground state among collinear orders", "method": {"name": "r²SCAN", "program": "dft", "known_error": "On metals of V to Ni other than oxides and halides in our tests, it told rightly whether a magnet has a net moment or is an antiferromagnet in 82 of 96, made strong magnets' net moments 14% too large on average, and gave moments to 13 of 22 that have no magnetic order. Its competing phases and elements may have used any of our builds. Put on one zero, their energies agreed within 0.13 meV per atom in nine of ten, but about one magnetic run in fifty ended in another state."}, "notes": ["The moments are spins alone, and a site's is that within a sphere whose radius is about 0.4 of its atom's shortest bond.", "A label such as Nb1 counts that element's sites, in the structure's order.", "The polarisation is averaged over about 0.1 eV.", "Moments that are too large can reverse the polarisation's sign, as they do in iron.", "r²SCAN puts the magnetic metals Cr, Fe and Co too low in energy beside many of their compounds, so one that has been made can seem unstable, most of all where that element is among its competing phases.", "In our tests r²SCAN made most magnetic metals' net moments too large, a few by over half. A weak moment can be several times too large, and even a large one may not be real."], "caution": "Some of these results are doubtful; see the notes after them.", "values": {"magnetic_order": "ferromagnetic", "kind_of_order_is_decided_in_this_method": true, "net_moment_μB_per_formula_unit": 1.7, "magnetisation_T": 0.21, "site_moments_μB": {"Nb1": 0.04, "Nb2": -0.12, "Nb3": -0.06, "Fe": 2.07}, "spin_polarisation_at_fermi_level_percent": 21, "list_of_orders": [{"order": "parallel spins", "energy_meV_per_magnetic_atom": 0}, {"order": "spins opposed in none of the Fe–Fe pairs at 3.19 Å, all at 5.54 Å and none at 6.06 Å", "energy_meV_per_magnetic_atom": 17.0}, {"order": "spins opposed in half of the Fe–Fe pairs at 3.19 Å, 3/4 at 5.54 Å and none at 6.06 Å", "energy_meV_per_magnetic_atom": 30}, {"order": "spins opposed in all of the Fe–Fe pairs at 3.19 Å, half at 5.54 Å and none at 6.06 Å", "energy_meV_per_magnetic_atom": 37}]}, "structure": {"cell": {"a": 3.189, "b": 10.608, "c": 11.208}, "sites": [["Nb", "4a", 0, 0, 0], ["Nb", "4c", 0, 0.4282, 0.25], ["Nb", "8f", 0, 0.2681, 0.6094], ["Fe", "4c", 0, 0.1093, 0.25], ["C", "8f", 0, 0.3649, 0.0624]], "relaxed_in": "r²SCAN", "starting_structure": "a calculated one from the Alexandria database"}, "ground_state": {"method": "r²SCAN", "program": "dft", "energy_above_hull_meV_per_atom": 74}, "notes_on_the_results": {"notes": ["By their coarse meshes of k-points, the list's energies can be several meV off.", "This is the lowest state found from 19 collinear starts. The list's distances and energies, per Fe, are from rougher runs with fewer k-points, on the structure relaxed from parallel spins. With the two compared states relaxed and with the full k-points, the best other state lies 16.5 meV per Fe higher. The list leaves out further states, from +41 up."]}}